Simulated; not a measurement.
{"formula": "NaLaPd2In4", "space_group": "Amm2", "property": "plasma frequency and Fermi velocity", "method": {"name": "r²SCAN", "program": "The DFT code and BoltzTraP2 26.3.1", "known_error": "In our tests on 28 metals, its plasma frequencies missed the measured ones by 13% in the median and were mostly too high, most of all in the magnets Fe and FeSn, at 1.7 and 2.6 times the measured."}, "notes": ["BoltzTraP2 interpolated the bands from 1400 irreducible k-points. The sums over the Fermi surface are at 300 K, without spin–orbit coupling. The plasma frequency is Drude's, unscreened. All electrons are taken to have one mean free path λ, which isn't calculated. Correlations that make electrons heavier are left out."], "structure": {"cell": {"a": 7.779, "b": 4.564, "c": 10.332}, "sites": [["Na", "2a", 0, 0, 0], ["La", "2b", 0.5, 0, 0.1347], ["Pd", "2a", 0, 0, 0.2779], ["Pd", "2b", 0.5, 0, 0.8546], ["In", "4c", 0.1897, 0, 0.7158], ["In", "4c", 0.2921, 0, 0.425]], "relaxed_in": "r²SCAN", "starting_structure": "a calculated one from the Open Quantum Materials Database"}, "values": {"plasma_frequency_eV": 3.63, "rms_fermi_velocity_1e5_m_per_s": 5.69, "resistivity_times_mean_free_path_1e-16_ohm_m2": 22.6, "lowest_plasma_frequency_eV": 3.43, "highest_plasma_frequency_eV": 3.86, "resistivity_times_mean_free_path_along_best_axis_1e-16_ohm_m2": 19.3, "resistivity_times_mean_free_path_along_worst_axis_1e-16_ohm_m2": 24.9}, "ground_state": {"method": "r²SCAN", "program": "dft", "energy_above_hull_meV_per_atom": 0, "magnetic_order": "none"}, "notes_on_the_results": {"notes": ["The plasma frequency is 3.86 eV along b, 3.58 along a and 3.43 along c, with a root mean square of 3.63. On their own k-mesh, these sums have 0.36 states per eV and atom at the Fermi level.", "The resistivity times λ is 19.3 × 10⁻¹⁶ Ω m² along b, 24.5 along c and 24.9 along a, with a harmonic mean of 22.6."]}, "run_times": {"this_property": ["r²SCAN single point with band energies (8 atoms, 240 k-points, bands at 75 k-points): 45 s on 4 vCPUs (Intel Xeon).", "r²SCAN single point with band energies, 6 runs (8 atoms, 240 k-points): from 18 s (bands at 228 k-points) to 83 s (bands at 320 k-points) on 16 vCPUs (Intel Xeon), summing to 4.3 min.", "BoltzTraP2, band interpolation and Boltzmann transport, 4 runs (8 atoms, 5 bands): from 5 s (75 irreducible k-points) to 15 s (1,400 irreducible k-points) on 4 vCPUs (AMD EPYC), summing to 35 s.", "Together these used 75 vCPU-minutes."]}}